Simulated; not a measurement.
{"formula": "SrCaCu2As2", "space_group": "P-3m1", "property": "relaxed structure and formation energy", "method": {"name": "r²SCAN", "program": "dft", "known_error": "On compounds other than oxides and halides in our tests, it missed measured formation enthalpies by 0.06 eV per atom and volumes by 1.6% on average. Its competing phases and elements may have used any of our builds. Put on one zero, their energies agreed within 0.13 meV per atom in nine of ten, but about one magnetic run in fifty ended in another state."}, "notes": ["A learned potential took the relaxation's first steps, and DFT finished it. No distortion of lower symmetry was looked for, except any that an order of spins or orbitals brings, so the crystal may be unstable against one.", "The hull is built from a list of measured and predicted phases of these elements, in the same method. Most of those were relaxed by a learned potential and then loosely by DFT, which in a few left the potential's cell as it was.", "In our tests the cohesive energies of 22 transition metals missed by 0.4 eV per atom on average, and a compound carries its elements' errors in proportion.", "The formation energy is relative to fcc Sr (ferromagnetic in r²SCAN, unlike the real metal; the moments lower that metal by about 8 meV per Sr atom), fcc Ca, fcc Cu and black As (not its usual form).", "Our list of phases has no other structure of this formula, so none was compared."], "caution": "Some of these results are doubtful; see the notes after them.", "structure": {"cell": {"a": 4.203, "c": 8.244}, "sites": [["Sr", "1a", 0, 0, 0], ["Ca", "1b", 0, 0, 0.5], ["Cu", "2d", "1/3", "2/3", 0.2657], ["As", "2d", "1/3", "2/3", 0.7387]], "relaxed_in": "r²SCAN", "before_relaxation": {"source": "a calculated one from the Open Quantum Materials Database", "space_group": "P-3m1", "cell": {"a": 4.227, "c": 8.265}, "sites": [["Sr", "1a", 0, 0, 0], ["Ca", "1b", 0, 0, 0.5], ["Cu", "2d", "1/3", "2/3", 0.2644], ["As", "2d", "1/3", "2/3", 0.7368]]}}, "values": {"formation_energy_eV_per_atom": -0.945, "energy_above_hull_meV_per_atom": 0, "cohesive_energy_eV_per_atom": 3.85, "band_gap_eV": 0.12, "gap_is_direct": false, "least_direct_gap_eV": 0.72, "density_g_per_cm3": 5.33, "volume_Å3_per_atom": 21.02, "magnetic_order": "none", "dimensions_of_bonding": 3, "is_polar": false, "nearest_neighbours_Å": {"Cu–As": 2.43, "Ca–Cu": 3.1, "Sr–As": 3.24}, "neighbours": {"Sr": "6 As at 3.24 Å [SrAs₆ octahedron, angles 81 to 99°]", "Ca": "6 Cu at 3.10 Å and 6 As at 3.12 Å [CaAs₆ octahedron, angles 85 to 95°]", "Cu": "3 As at 2.43 Å and 3 Ca at 3.10 Å [CuAs₃ trigonal plane]", "As": "3 Cu at 2.43 Å, 3 Ca at 3.12 Å and 3 Sr at 3.24 Å"}, "shortest_distances_of_other_pairs_Å": {"Sr–Cu": 3.27}, "lowest_mixture_of_other_formulas": [{"formula": "CaCuAs", "space_group": "P6_3/mmc", "share_of_atoms": 0.5, "formation_energy_eV_per_atom": -0.946, "structure_is_from": "the Materials Project"}, {"formula": "SrCuAs", "space_group": "P6_3/mmc", "share_of_atoms": 0.5, "formation_energy_eV_per_atom": -0.944, "structure_is_from": "the Materials Project"}], "energy_above_that_mixture_meV_per_atom": 0}, "notes_on_the_results": {"notes": ["With a gap as narrow as this crystal's, r²SCAN can put the wrong valley lowest, as it does in Ge.", "Through its 6 As, Sr shares faces with 2 Ca, edges with 6 Sr and 6 Cu, and corners with 12 Ca and 6 Cu. Through its 6 As, Ca shares faces with 2 Sr, edges with 6 Ca and 6 Cu, and corners with 12 Sr and 6 Cu. Through its 3 As, Cu shares edges with 3 Sr and 3 Ca, and corners with 3 Sr, 3 Ca and 6 Cu (Cu–As–Cu 120°).", "The relaxed crystal is itself among the listed phases, one from Alexandria.", "No moments survive from a start with parallel spins.", "The band gap is indirect, from Γ to a point near k = (0.48, 0, 0.32). The least direct gap lies at Γ. Here k is in the reciprocal axes of the conventional cell.", "In r²SCAN, a gap as narrow as this crystal's is often half the real one, or less."]}, "run_times": {"relaxation_and_ground_state": ["The learned potential PET-MAD, first guess at the structure, which DFT may not use (6 atoms): 13 s on 4 vCPUs (AMD EPYC).", "r²SCAN single point, 5 runs (6 atoms): from 5 s (108 k-points, light settings) to 11 s (576 k-points) on 4 vCPUs (AMD EPYC), summing to 39 s.", "r²SCAN relaxation (6 atoms, 196 k-points, 5 steps): 12 s on 4 vCPUs (AMD EPYC).", "r²SCAN single point with band energies, 2 runs (6 atoms, 243 k-points): 7 s (bands at 14 k-points) and 18 s (bands at 140 k-points) on 4 vCPUs (AMD EPYC).", "Together these used 5.9 vCPU-minutes."]}}